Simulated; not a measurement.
{"formula": "K2Hf(AsO4)2", "space_group": "P-3", "property": "orbital make-up of the electronic states", "method": {"name": "r²SCAN, with Löwdin's projections of the states", "program": "our DFT code", "known_error": "In our tests on 61 crystals, our DFT code and VASP agreed within 0.05 eV on a centre and 1 point on a share nine times in ten, but another choice of orbitals often changes a share by 10 to 60% of itself, and typically moves a centre by 0.1 eV, or by 0.3 for an early metal's d and 0.7 for a metal's p."}, "notes": ["Our DFT code projects the states on free atoms' orbitals, made orthogonal by Löwdin's method, and our own script averages over energy, so counts and shares are approximate.", "A shell's centre is the mean energy of the middle 80% of its filled states, over all its element's atoms, and its marks are the means around their 10% and 90% points. Its count includes its share of the bonds, so a formally empty shell has one too.", "What a shell has below the lowest energy that is counted, as in the 2s bands of N, O and F, is left out, so its count can be short.", "Energies are from the valence-band top, and states are counted down to −12 eV, or −17 for K 3p and As 4s. A shell may have gaps between its marks, so its centre is a mean and needn't be a level. Weight in a distant band can pull a mark far out, and the centre too.", "The shares of the highest filled and the lowest empty state are means over any states that are degenerate with them. Those within 0.3 eV can differ, since a flatter band nearby can outweigh that state.", "These states are calculated without spin–orbit coupling, which would split Hf 5d.", "The remaining notes are on the crystal's structure and ground state.", "The gap in r²SCAN is typically 20 to 30% too narrow, by our tests."], "caution": "Some of these results are doubtful; see the notes after them.", "values": {"filled_shells": {"K 3p": {"electrons_per_atom": 6.0, "centre_eV": -11.02, "lower_mark_eV": -11.1, "upper_mark_eV": -11.0}, "Hf 5d": {"electrons_per_atom": 1.7, "centre_eV": -3.18, "lower_mark_eV": -6.4, "upper_mark_eV": -1.2}, "As 4s": {"electrons_per_atom": 0.5, "centre_eV": -7.82, "lower_mark_eV": -8.1, "upper_mark_eV": -7.0}, "As 4p": {"electrons_per_atom": 1.2, "centre_eV": -4.19, "lower_mark_eV": -5.2, "upper_mark_eV": -2.1}, "O 2p": {"electrons_per_atom": 5.0, "centre_eV": -1.8, "lower_mark_eV": -5.2, "upper_mark_eV": -0.2}}, "shares_within_0.3_eV_of_the_valence_band_top_percent": {"O 2p": 97, "Hf 5d": 1, "As 4p": 1, "the rest": 2}, "shares_within_0.3_eV_of_the_conduction_band_bottom_percent": {"O 2p": 13, "As 4s": 11, "Hf 5d": 1, "As 4p": 1, "the rest": 75}, "shares_of_the_highest_filled_state_percent": {"O 2p": 98, "the rest": 2}, "shares_of_the_lowest_empty_state_percent": {"O 2p": 11, "As 4s": 10, "the rest": 78}}, "structure": {"cell": {"a": 5.257, "c": 9.311}, "sites": [["K", "2d", "1/3", "2/3", 0.3524], ["Hf", "1a", 0, 0, 0], ["As", "2d", "1/3", "2/3", 0.8096], ["O", "2d", "1/3", "2/3", 0.6314], ["O", "6g", 0.0535, 0.343, 0.8696]], "relaxed_in": "r²SCAN", "starting_structure": "a calculated one, made by putting other elements into a structure from the Materials Project or the Crystallography Open Database and relaxing it with the learned potential PET-OMat"}, "ground_state": {"method": "r²SCAN", "program": "our DFT code", "energy_above_hull_meV_per_atom": 0, "magnetic_order": "none"}, "notes_on_the_results": {"notes": ["The highest energy at which K 3p holds most of the states is −10.88 eV, and the next band begins 0.80 eV above that.", "The rest of the states lies in shells that aren't named, such as most elements' outer s, or in no orbital, as between the atoms. At the conduction-band bottom it is so large that the named shells are a poor description. Most metals' empty p shells aren't projected on, so their neighbours' counts and shares take in part of that weight."]}, "run_times": {"this_property": ["Our DFT code, r²SCAN single point with density of states (13 atoms, 108 k-points, 864-point k-mesh for the density of states): 16 s on 16 vCPUs (Intel Xeon)."]}}